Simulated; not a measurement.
{"molecule": "SnF", "what": "The cross section and rate for the ionisation of tin monofluoride by electrons, with its polarisability, in the gas", "formula": "FSn", "about": "Each species is calculated as one molecule in vacuum, in its lowest form found. Molecules are chosen to fill series, and some have never been made.", "series": ["The ions of MF, in the gas", "The ions of SnX, in the gas", "The ions of SnHₙF, in the gas", "The ions of SnMeₙF, in the gas", "The ions of SnFₙ, in the gas", "The ions of SnFClₙ, in the gas", "The ions of SnFBrₙ, in the gas", "The ions of SnFIₙ, in the gas", "The ions of SnF(NH2)ₙ, in the gas", "The ions of SnF(OH)ₙ, in the gas"], "method": {"structure": "The lowest form found of the neutral, a doublet, from starts that the learned potential OrbMol-v2 proposed. It was relaxed in ωB97X-D3(BJ), in PySCF.", "cross_section": "The binary-encounter-Bethe (BEB) model of Kim and Rudd (Phys. Rev. A 50, 3954), a formula with no fitted constant, on the binding and kinetic energies of Hartree–Fock orbitals from PySCF 2.15.1. Those are in def2-TZVP. The level with the largest share (95%) of the orbital that ωB97X-D3(BJ)'s ion lacks is moved to ωB97M-V's vertical ionisation energy, as is any that lies above that, and the others keep Hartree–Fock's energies, which are often too deep. The rates depend strongly on those levels, so they're rougher than the peak. It's the total over all the ions that a collision gives, but leaves out excitation followed by autoionisation. Orbitals of like energies are listed together. Atoms beyond Ne have that basis uncontracted, and SBKJC core potentials, after Huo and Kim (Chem. Phys. Lett. 319, 576). Ionisation from those cores is left out.", "on_G₀W₀'s_levels": "The same sum, on ωB97X-D3(BJ)'s orbitals in that basis, with their binding energies from PySCF's G₀W₀ (density-fitted, by analytic continuation), and with no level moved. Each estimates a band of the photoelectron spectrum, without spin–orbit coupling, though beyond about 20 eV a real band often breaks up into satellites. Levels that DFT puts deeper than 40 eV only keep DFT's energies, and are marked so. A level's make-up is Löwdin's, in the free atoms' orbitals. Each spin has levels of its own, which only roughly stand for the ion's multiplets.", "dipole_and_polarisability": "ωB97M-V without its VV10 term, in PySCF, with all electrons in x2c-TZVPPall and diffuse functions. The polarisability is the electronic part alone, from the dipole in small static fields."}, "checks_against_measurements": ["On 13 measured peak cross sections of main-group molecules (etchants, CO2 and halides of Si, Ga, Ge and Sn), BEB on Hartree–Fock's levels is off by a mean of 1.54 Å² (20.6%), and it misses the limits that were set beforehand (20% in values, 50% in their differences, and 85% of those with the right sign). Its mean signed error is -9.8%, and its largest is 3.71 Å². Its differences between related molecules are 38% off, and 10 of the 11 that are clearly not zero have the right sign. On those 13, BEB on G₀W₀'s levels is off by 22.7%, and misses the limits too. On 7 more (alcohols, oxides of nitrogen and C2H2), which are too few to judge, the two are off by 12.5% and 20.6%, or 16.1% and 19.5% with a rough value for SiMe4.", "The rates, and the cross sections away from the peak, aren't checked.", "On 240 measured photoelectron bands up to 20 eV, of 50 small closed-shell molecules with no metal (matched in order), G₀W₀ is off by a mean of 0.24 eV (1.6%) and at most 1.0 eV, which passes the limit of 3% that was set beforehand. On 58 measured first bands of closed shells, many with heavy atoms, G₀W₀ is off by a mean of 0.15 eV (1.3%) and at most 0.5 eV, which passes the limit of 3% that was set beforehand. Radicals' aren't checked.", "On 16 measured polarisabilities (of hydrides, halides, three metallocenes and OsO4), ωB97M-V is off by a mean of 0.31 Å³ (3.6%), which passes the limit of 6% that was set beforehand, as do its trends. It had no case like this one, so this counts as unchecked."], "vertical_ionisation_energy_eV": {"ωB97M-V": 7.29, "PBE0-D3(BJ)": 7.34, "r²SCAN-D4": 7.39, "B2GP-PLYP-D3(BJ)": 7.27, "CCSD(T)": 7.3}, "Hartree–Fock_orbitals_[binding_eV,kinetic_eV,electrons]": [[7.3, 11.4, 1, "moved to the ionisation energy"], [11.6, 21.2, 1], [12.9, 30.4, 1], [15.6, 79.5, 3], [16.1, 80.7, 1], [17.4, 63.2, 1], [17.9, 54.7, 1], [40.4, 104.2, 2], [713.4, 1013.5, 2]], "BEB_cross_section_Å²": {"8 eV": 0.176, "10 eV": 0.66, "12 eV": 1.08, "15 eV": 1.74, "20 eV": 2.8, "30 eV": 4.14, "50 eV": 4.98, "70 eV": 5.05, "100 eV": 4.8, "200 eV": 3.75, "500 eV": 2.21, "1000 eV": 1.34}, "its_peak": {"eV": 64, "Å²": 5.06}, "BEB_rate_coefficient_for_Maxwellian_electrons_m³_per_s": {"kT = 2 eV": {"value": 6.6e-16, "with_the_methods'_highest_and_lowest_ionisation_energies": [6.1e-16, 6.7e-16]}, "kT = 3 eV": {"value": 3.1e-15, "with_the_methods'_highest_and_lowest_ionisation_energies": [2.9e-15, 3.1e-15]}, "kT = 5 eV": {"value": 1.3e-14, "with_the_methods'_highest_and_lowest_ionisation_energies": [1.2e-14, 1.3e-14]}, "kT = 10 eV": {"value": 4.7e-14, "with_the_methods'_highest_and_lowest_ionisation_energies": [4.6e-14, 4.8e-14]}}, "on_G₀W₀'s_levels": {"G₀W₀_levels_[binding_eV,kinetic_eV,electrons,make-up]": [[7.2, 13.4, 1, "92% Sn 5p"], [11.7, 35.6, 1, "55% Sn 5s, 33% F 2p"], [12.4, 44.6, 1, "45% F 2p, 43% Sn 5s"], [13.6, 79.3, 3, "95% F 2p"], [13.9, 79.9, 1, "95% F 2p"], [15.8, 50.9, 1, "59% F 2p, 38% Sn 5s"], [16.2, 42.0, 1, "50% Sn 5s, 47% F 2p"], [34.6, 105.0, 2, "92% F 2s"], [672.0, 1012.9, 2, "100% F 1s", "DFT's"]], "BEB_cross_section_Å²": {"8 eV": 0.194, "10 eV": 0.66, "12 eV": 1.05, "15 eV": 1.76, "20 eV": 2.96, "30 eV": 4.39, "50 eV": 5.34, "70 eV": 5.46, "100 eV": 5.21, "200 eV": 4.1, "500 eV": 2.43, "1000 eV": 1.48}, "its_peak": {"eV": 66, "Å²": 5.46}, "BEB_rate_coefficient_for_Maxwellian_electrons_m³_per_s": {"kT = 2 eV": 6.7e-16, "kT = 3 eV": 3.1e-15, "kT = 5 eV": 1.3e-14, "kT = 10 eV": 5e-14}, "agreement": "Its first level, at 7.19 eV, is 1% above ωB97M-V's vertical ionisation energy without its spin–orbit shift. Its peak is 8% above that on Hartree–Fock's levels, and its rate at kT = 3 eV is 2% above theirs."}, "in_ωB97M-V": {"dipole_moment_D": 2.7, "mean_polarisability_Å³": 7.0}, "atoms_in_ωB97X-D3(BJ)_Å": "Sn 0.000 0.000 0.000; F -0.125 -1.932 0.229", "run_times": ["ωB97X-D3(BJ) relaxations of a neutral species, with its vibrations, and its single points in four functionals and with spin–orbit coupling, and its ions at that structure, its Hartree–Fock orbitals and its dipole in small fields, in PySCF (2 atoms): 110 s on 4 vCPUs (AMD EPYC).", "ωB97X-D3(BJ) single points of a neutral and its cation, with the neutral's Hartree–Fock orbitals and G0W0 levels, in PySCF (2 atoms): 16 s on 4 vCPUs (Intel Xeon)."]}